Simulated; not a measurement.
{"formula": "CaPtCd", "space_group": "Pnma", "property": "orbital make-up of the electronic states", "method": {"name": "r²SCAN, with Löwdin's projections of the states", "program": "our DFT code", "known_error": "In our tests on 61 crystals, our DFT code and VASP agreed within 0.05 eV on a centre and 1 point on a share nine times in ten, but another choice of orbitals often changes a share by 10 to 60% of itself, and typically moves a centre by 0.1 eV, or by 0.3 for an early metal's d and 0.7 for a metal's p."}, "notes": ["Our DFT code projects the states on free atoms' orbitals, made orthogonal by Löwdin's method, and our own script averages over energy, so counts and shares are approximate.", "A shell's centre is the mean energy of the middle 80% of its filled states, over all its element's atoms, and its marks are the means around their 10% and 90% points. Its count includes its share of the bonds, so a formally empty shell has one too.", "In our tests against measurement (in arXiv:1505.05245 and arXiv:2007.11150), r²SCAN put the d states of Zn and Cd 1.6 to 3.2 eV too high.", "Energies are from the Fermi level, and states are counted down to −12 eV, or −17 for Cd 4d. A shell may have gaps between its marks, so its centre is a mean and needn't be a level. Weight in a distant band can pull a mark far out, and the centre too.", "Densities of states are of both spins, and are converged to about 5%, except beside narrow peaks and in dips. Those at the Fermi level are averaged over about 0.1 eV, so beside a steep edge they take in its tail.", "The empty d shell of Ca is projected on for the shares, and not for the counts.", "The d shell of Ca is wide enough to take in part of the neighbours' states, so its weight at the Fermi level can be too high.", "These states are calculated without spin–orbit coupling, which would split Pt 5d."], "caution": "Some of these results are doubtful; see the notes after them.", "structure": {"cell": {"a": 7.241, "b": 4.298, "c": 8.513}, "sites": [["Ca", "4c", 0.0348, 0.25, 0.1772], ["Pt", "4c", 0.2586, 0.25, 0.8723], ["Cd", "4c", 0.142, 0.25, 0.5633]], "relaxed_in": "r²SCAN", "starting_structure": "a calculated one from the Materials Project"}, "values": {"filled_shells": {"Pt 5d": {"electrons_per_atom": 9.5, "centre_eV": -2.83, "lower_mark_eV": -3.8, "upper_mark_eV": -2.2}, "Cd 4d": {"electrons_per_atom": 10.0, "centre_eV": -9.02, "lower_mark_eV": -9.3, "upper_mark_eV": -8.8}}, "states_at_the_fermi_level_per_eV_per_atom": 0.34, "mean_states_per_eV_per_atom_in_ranges_from_the_fermi_level": {"−1.5 to 0 eV": 0.31, "−0.3 to 0 eV": 0.33, "0 to 0.3 eV": 0.38, "0 to 1.5 eV": 0.44}, "shares_at_the_fermi_level_percent": {"Ca 3d": 25, "Pt 5d": 13, "Cd 4d": 1, "the rest": 61}, "states_at_the_fermi_level_per_eV_per_atom_of_its_element": {"Ca 3d": 0.26, "Pt 5d": 0.13, "Cd 4d": 0.007}}, "ground_state": {"method": "r²SCAN", "program": "our DFT code", "energy_above_hull_meV_per_atom": 0, "magnetic_order": "none"}, "notes_on_the_results": {"notes": ["Within 1.5 eV of the Fermi level the density of states, per eV and atom and averaged over about 0.1 eV, is highest (0.62) at the upper end of that range. Within 1.5 eV of the Fermi level it is lowest (0.23) at −0.55 eV.", "The rest of the states lies in shells that aren't named, such as most elements' outer s, or in no orbital, as between the atoms. At the Fermi level it is so large that the named shells are a poor description. Most metals' empty p shells aren't projected on, so their neighbours' counts and shares take in part of that weight."]}, "run_times": {"this_property": ["Our DFT code, r²SCAN single point with density of states, 2 runs (12 atoms, 160 k-points, 1,080-point k-mesh for the density of states): 36 to 38 s each on 16 vCPUs (AMD EPYC).", "Of these, the runs added for the analysis of the shells (methods run: r²SCAN) used 9.6 vCPU-minutes.", "Of these, the runs added for the analysis of the Fermi level (methods run: r²SCAN) used 10 vCPU-minutes.", "A calculation may also rest on runs that weren't added for it."]}}